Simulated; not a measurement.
{"formula": "Cu2WS4", "space_group": "I-42m", "property": "phonon spectrum", "method": {"name": "harmonic phonons by finite displacements in r²SCAN+rVV10", "program": "The DFT code for the forces and phonopy 4.13 for the interpolation, with our own scripts for the force constants and sums", "known_error": "In our tests of r²SCAN on insulators without moments, the highest optical frequency at Γ, without any longitudinal shift, was typically 1.3% from the measured one (91 crystals) and the entropy at 298 K 1.2% (62), with nine in ten within about 6 and 4%, but one soft polar mode was 30% too low."}, "notes": ["The force constants are from frozen waves at 4 distinct wavevectors, on a superlattice that is at least 10 Å across.", "The LO–TO splitting is from Born charges and ε∞ found by perturbation theory with r²SCAN.", "The sums over the modes are given whether or not the crystal survives to each temperature, and leave out anharmonicity and thermal expansion.", "An instability between the calculated wavevectors could be missed, as could a weak one to a uniform strain.", "The Debye temperature is that of a Debye spectrum with the same mean frequency, and can lie far from the usual one, which rests on the sound waves.", "The dispersion's lines are in the reciprocal axes of the conventional cell, and run from Γ up to the wave that doubles the primitive cell. A point with * is interpolated, which is least sure for the lowest branches, and can make a real mode imaginary. At ζ = 0 the longitudinal modes have their shift for that direction.", "Wavevectors q are in the reciprocal axes of the conventional cell.", "The values leave out spin–orbit coupling.", "The remaining notes are on the crystal's structure and ground state.", "r²SCAN+rVV10 puts Cu's and Ag's filled d levels too high, so such a compound's gap is typically 0.6 to 1.1 eV too narrow, and can close."], "caution": "Some of these results are doubtful; see the notes after them.", "values": {"has_imaginary_modes": false, "highest_frequency_cm-1": 462, "optical_frequencies_at_gamma_cm-1": [98, 100, 100, 110, 197, 197, 202, 202, 217, 232, 260, 274, 274, 297, 444, 444, 446, 462], "frequencies_at_zone_boundary_cm-1": {"q = (0, 0, 1)": [34, 34, 51, 94, 99, 99, 112, 197, 197, 200, 200, 216, 230, 254, 275, 275, 301, 447, 447, 453, 459], "q = (1/2, 0, 1/2)": [40, 52, 61, 82, 93, 121, 128, 172, 198, 207, 208, 217, 226, 257, 275, 288, 288, 445, 447, 454, 460], "q = (1/2, 1/2, 0)": [51, 58, 66, 70, 123, 123, 136, 168, 168, 212, 216, 218, 227, 254, 279, 287, 292, 450, 451, 453, 461]}, "dispersion_cm-1": {"(ζ, 0, 0)": {"ζ = 0": [0, 0, 0, 98, 100, 100, 110, 197, 197, 202, 202, 217, 232, 260, 274, 274, 297, 444, 446, 456, 462], "ζ = 1/4*": [24, 31, 69, 78, 93, 106, 117, 189, 200, 202, 203, 217, 230, 259, 275, 279, 294, 443, 448, 455, 462], "ζ = 1/2*": [40, 53, 61, 83, 92, 121, 127, 172, 198, 207, 208, 217, 226, 257, 276, 287, 288, 445, 449, 453, 461], "ζ = 3/4*": [44, 48, 73, 79, 90, 107, 119, 191, 199, 202, 202, 217, 228, 254, 275, 279, 297, 446, 449, 452, 460], "ζ = 1": [34, 34, 51, 94, 99, 99, 112, 197, 197, 200, 200, 216, 230, 254, 275, 275, 301, 447, 447, 453, 459]}, "(ζ, ζ, 0)": {"ζ = 0": [0, 0, 0, 98, 100, 100, 110, 197, 197, 202, 202, 217, 232, 260, 274, 274, 297, 444, 446, 456, 462], "ζ = 1/8*": [18, 35, 44, 90, 94, 99, 117, 196, 197, 201, 202, 217, 231, 259, 275, 276, 295, 444, 446, 456, 462], "ζ = 1/4*": [37, 61, 76, 80, 88, 97, 126, 188, 189, 206, 206, 218, 230, 257, 277, 281, 293, 446, 447, 454, 462], "ζ = 3/8*": [55, 58, 64, 77, 111, 111, 133, 175, 176, 211, 212, 218, 228, 255, 278, 285, 292, 448, 450, 453, 461], "ζ = 1/2": [51, 58, 66, 70, 123, 123, 136, 168, 168, 212, 216, 218, 227, 254, 279, 287, 292, 450, 451, 453, 461]}, "(0, 0, ζ)": {"ζ = 0": [0, 0, 0, 98, 100, 100, 110, 197, 197, 202, 202, 217, 232, 260, 274, 274, 297, 444, 444, 453, 462], "ζ = 1/4*": [13, 13, 19, 97, 100, 100, 111, 197, 197, 201, 201, 217, 232, 259, 274, 274, 297, 444, 444, 453, 462], "ζ = 1/2*": [24, 24, 36, 96, 99, 99, 111, 197, 197, 201, 201, 216, 231, 257, 274, 274, 299, 445, 445, 453, 461], "ζ = 3/4*": [32, 32, 47, 95, 99, 99, 112, 197, 197, 201, 201, 216, 230, 255, 275, 275, 300, 447, 447, 453, 460], "ζ = 1": [34, 34, 51, 94, 99, 99, 112, 197, 197, 200, 200, 216, 230, 254, 275, 275, 301, 447, 447, 453, 459]}}, "density_of_states": {"bin_width_cm-1": 25, "percent_of_modes": [0, 5, 9, 10, 7, 3, 2, 8, 14, 5, 5, 14, 0, 0, 0, 0, 0, 9, 10]}, "mean_frequency_cm-1": 225, "mean_frequency_by_element_cm-1": {"Cu": 145, "W": 170, "S": 278}, "debye_temperature_of_the_mean_frequency_K": 431, "widest_gap_cm-1": 142, "branch_groups": [{"branches": 7, "range_cm-1": [0, 135], "kinetic_energy_percent": {"Cu": 46, "W": 28, "S": 26}}, {"branches": 5, "range_cm-1": [168, 218], "kinetic_energy_percent": {"S": 52, "Cu": 39}}, {"branches": 1, "range_cm-1": [226, 232], "kinetic_energy_percent": {"S": 72, "Cu": 27}}, {"branches": 1, "range_cm-1": [254, 260], "kinetic_energy_percent": {"S": 80, "Cu": 20}}, {"branches": 3, "range_cm-1": [274, 301], "kinetic_energy_percent": {"S": 87}}, {"branches": 4, "range_cm-1": [443, 462], "kinetic_energy_percent": {"S": 86, "W": 13}}], "zero_point_energy_meV_per_atom": 41.8, "vibrational_free_energy_meV_per_atom": {"50 K": 41, "100 K": 38, "200 K": 21, "298 K": -5, "600 K": -127, "1000 K": -346}, "vibrational_entropy_J_per_K_mol_atoms": {"50 K": 3.8, "100 K": 10.2, "200 K": 21.5, "298 K": 29.9, "600 K": 46.2, "1000 K": 58.7}, "isochoric_heat_capacity_J_per_K_mol_atoms": {"50 K": 6.2, "100 K": 12.7, "200 K": 19.6, "298 K": 22.1, "600 K": 24.2, "1000 K": 24.7}, "isochoric_specific_heat_at_298_K_J_per_g_K": 0.352, "mean_on_site_force_constant_N_per_m": {"Cu": 100, "W": 527, "S": 177}, "rms_displacement_along_one_axis_at_298_K_Å": {"Cu": 0.124, "W": 0.09, "S": 0.115}, "rms_displacement_along_one_axis_at_0_K_Å": {"Cu": 0.051, "W": 0.032, "S": 0.053}, "rms_displacement_by_axis_at_298_K_Å": {"Cu": {"c": 0.153, "perpendicular to c": 0.108}, "W": {"c": 0.11, "perpendicular to c": 0.077}, "S": {"c": 0.129, "perpendicular to c": 0.107}}}, "structure": {"cell": {"a": 5.393, "c": 10.119}, "sites": [["Cu", "4c", 0, 0.5, 0], ["W", "2a", 0, 0, 0], ["S", "8i", 0.239, 0.239, 0.1274]], "relaxed_in": "r²SCAN+rVV10", "starting_structure": "a measured one from the Crystallography Open Database"}, "ground_state": {"method": "r²SCAN+rVV10", "program": "dft", "energy_above_hull_meV_per_atom": 39, "magnetic_order": "none"}, "notes_on_the_results": {"notes": ["The optical frequencies at Γ are without the shift of the longitudinal modes, which takes none above the highest.", "The zone's boundary is listed only where a wave doubles the cell. The softest mode there has 42% of its kinetic energy on W, 30% on Cu and 28% on S, and moves the atoms mostly perpendicular to c.", "The displacements are rough, since they rest on long waves that slide layers, chains or molecules past one another."]}, "run_times": {"this_property": ["r²SCAN+rVV10 single point (7 atoms, 6×6×6 k-mesh): 28 s on 4 vCPUs (Intel Xeon).", "r²SCAN+rVV10 single point, 30 runs: from 8 s (7 atoms, 6×6×6 k-mesh) to 65 s (14 atoms, 108 k-points) on 16 vCPUs (Intel Xeon), summing to 9.8 min.", "r²SCAN DFPT permittivity and Born charges with their ground state (7 atoms, 5×5×5 k-mesh, further k-points of its own for the field's response): 41 s on 4 vCPUs (Intel Xeon).", "phonopy, phonon spectrum and thermal properties from given force constants (7 atoms): 3 s on 4 vCPUs (AMD EPYC).", "phonopy, phonon density of states from given force constants (7 atoms): 2 s on 4 vCPUs (AMD EPYC).", "phonopy, phonon dispersion from given force constants (7 atoms): 2 s on 4 vCPUs (AMD EPYC).", "Together these used 2.7 vCPU-hours."]}}